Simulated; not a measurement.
{"formula": "La2CoNi3Ge4", "space_group": "P-4m2", "property": "electric field gradients and quadrupole couplings", "method": {"name": "r²SCAN", "program": "our DFT code", "known_error": "In our tests on 74 crystals, none a known magnet or with a U, 83 quadrupole couplings lay typically 10% from the measured ones, but small ones can be far off, and in four salts with nearly degenerate d orbitals Fe's Mössbauer splittings were mostly 1.6 to 3 times too large."}, "notes": ["The gradients are for atoms at rest. Vzz is the tensor's principal value of largest size. A coupling is the size of eQVzz/h, for the isotope's tabulated quadrupole moment Q (Stone, IAEA, INDC(NDS)-0833, 2021). A site's number counts its element's sites in the structure's order.", "The gradients are those of the magnetic state, whose order, uneven filling of the orbitals or slight distortion can give a site a gradient or an asymmetry that the structure's symmetry forbids. Where it makes a site's atoms differ, the largest is given. An NQR line leaves out the hyperfine field of that order, which would split it.", "The remaining notes are on the crystal's structure and ground state.", "r²SCAN puts the magnetic metals Cr, Fe and Co too low in energy beside many of their compounds, so one that has been made can seem unstable, most of all where that element is among its competing phases.", "r²SCAN can give a metal moments that are too large, or that the real one lacks, and can choose the wrong order."], "caution": "Some of these results are doubtful; see the notes after them.", "values": {"sites": {"La": {"Vzz_1e21_V_per_m2": 3.05, "asymmetry": 0.28, "isotope": "139La", "quadrupole_coupling_size_MHz": 15.2, "highest_NQR_line_MHz": 3.23}, "Co": {"Vzz_1e21_V_per_m2": -2.03, "asymmetry": 0.0, "Vzz_axis": "along c", "isotope": "59Co", "quadrupole_coupling_size_MHz": 20.6, "highest_NQR_line_MHz": 4.41}, "Ni1": {"Vzz_1e21_V_per_m2": -1.51, "asymmetry": 0.0, "isotope": "61Ni", "quadrupole_coupling_size_MHz": 5.92, "highest_NQR_line_MHz": 2.96}, "Ni2": {"Vzz_1e21_V_per_m2": -2.08, "asymmetry": 0.06, "isotope": "61Ni", "quadrupole_coupling_size_MHz": 8.14, "highest_NQR_line_MHz": 4.07}, "Ge1": {"Vzz_1e21_V_per_m2": -10.7, "asymmetry": 0.0, "isotope": "73Ge", "quadrupole_coupling_size_MHz": 50.7, "highest_NQR_line_MHz": 8.45}, "Ge2": {"Vzz_1e21_V_per_m2": -10.7, "asymmetry": 0.0, "isotope": "73Ge", "quadrupole_coupling_size_MHz": 50.8, "highest_NQR_line_MHz": 8.46}, "Ge3": {"Vzz_1e21_V_per_m2": 1.65, "asymmetry": 0.24, "isotope": "73Ge", "quadrupole_coupling_size_MHz": 7.8, "highest_NQR_line_MHz": 1.29}}}, "structure": {"cell": {"a": 4.186, "c": 9.772}, "sites": [["La", "2g", 0, 0.5, 0.2499], ["Co", "1a", 0, 0, 0], ["Ni", "1b", 0.5, 0.5, 0], ["Ni", "2g", 0, 0.5, 0.6219], ["Ge", "1c", 0.5, 0.5, 0.5], ["Ge", "1d", 0, 0, 0.5], ["Ge", "2g", 0, 0.5, 0.8749]], "relaxed_in": "r²SCAN", "starting_structure": "a calculated one from the Alexandria database"}, "ground_state": {"method": "r²SCAN", "program": "our DFT code", "energy_above_hull_meV_per_atom": 9, "magnetic_order": "antiferromagnetic"}, "notes_on_the_results": {"notes": ["By Löwdin's projections, Co's d orbitals hold 7.81 electrons, and dxy + dx²−y² − (dxz + dyz)/2 − dz² is −0.12, with z along the axis of Vzz. These counts move charge from anions to cations, so they compare only between sites with like neighbours, and to about 0.03 electron. A positive imbalance makes Vzz more positive, but uneven p orbitals, which aren't counted, often outweigh it.", "The gradient at Ni1 and Ni2 is less sure than the known error says. In our repeats of gradients over 0.3 × 10²¹ V/m² that passed our other checks, our DFT code's and VASP's sizes differed by over a quarter at 17 of 48 sites of Ni and 12 of 44 of Ir, against 4% of all others.", "At La, Ni1, Ni2, Ge1, Ge2 and Ge3, a coarser mesh of k-points may change the gradient by up to a quarter, or by 0.04 × 10²¹ V/m² where it is small."]}, "run_times": {"this_property": ["Our DFT code, r²SCAN single point with electric field gradients, 2 runs (20 atoms, spin-polarised): 2.1 min (294 k-points) and 3.8 min (576 k-points) on 16 vCPUs (AMD EPYC).", "Our DFT code, r²SCAN single point (20 atoms, 288 k-points, spin-polarised): 2.3 min on 16 vCPUs (AMD EPYC).", "Together these used 2.2 vCPU-hours."]}}